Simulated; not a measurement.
{"formula": "WSe2", "space_group": "P6_3/mmc", "property": "a dopant's or impurity's charge states, levels and formation energy", "of": {"defect": "Pb on W's site"}, "series": ["Guests on W's site in WSe2 (P6_3/mmc)", "Pb on W's site in different crystals"], "results": {"r²SCAN+rVV10": {"method": {"name": "r²SCAN+rVV10 supercell at one k-point, searched from several starting structures in PBEsol, corrected for its size, and set against HSE06's band edges, with the energies of the states that are stable or nearly so from a larger supercell of 114 atoms at four k-points", "program": "VASP 6.6.1 for the supercells and the alignment of the band edges, and our DFT code for the host's permittivities, gap in HSE06 and competing phases, with our own scripts for the search, the relaxations and the size correction", "known_error": "As it's run here, against 16 measured levels of s and p elements on a site (12 in Si or Ge), this method was 0.09 eV off on average, or 7% of the gap (34% at worst), where guessing mid-gap is 31% off. That passed our mark. It gave no value for 2 more. The tests of the method as it's run here weren't blind: the calculation, and our rules for which values count, were refined after results on those cases had been seen, though nothing was fitted to them. Formation energies were checked only for 8 interstitial 3d metals in Si, and were 0.43 eV (16%) from measured ones on average, and mostly too low.", "formation_energies": "They are VASP's, all raised by 0.01 eV, which is our DFT code's difference from it on single points at a charge of −1, each with its own elements. That is because VASP's PAW files here are lighter."}, "values": {"host_band_gap_in_HSE06_eV": 1.5, "stable_charges": [1, 0, -1, -2], "transition_levels": [{"charges": "+1/0", "above_valence_band_eV": 0.16, "below_conduction_band_eV": 1.35}, {"charges": "0/-1", "above_valence_band_eV": 0.56, "below_conduction_band_eV": 0.94}, {"charges": "-1/-2", "above_valence_band_eV": 0.94, "below_conduction_band_eV": 0.57}], "formation_energy_with_fermi_level_at_valence_band_top_eV": {"+2": 4.95, "+1": 4.55, "0": 4.71, "-1": 5.27, "-2": 6.21, "-3": 7.9, "-4": 10.15}, "formation_energy_with_fermi_level_in_mid_gap_eV": 4.52, "growth_for_these_energies": {"favours_the_defect": "most", "chemical_potentials_from_elements_at_0_K_eV": {"Pb": -1.33, "W": -1.83}, "in_equilibrium_with": ["elemental Se", "solid PbSe from the Materials Project"]}, "unpaired_electrons": {"+1": 1, "0": null, "-1": 1, "-2": 0}, "capture_of_a_carrier": {"check_of_the_relaxation_energy": {"method": "r²SCAN+rVV10 in VASP, on its own structures, corrected for each cell's size", "in_the_first_supercell_at_one_k_point_eV": 0.06, "in_114_atoms_with_four_k_points_eV": 0.04}, "charge_before": -2, "captures": "hole", "zero_phonon_line_eV": 0.94, "relaxation_energy_eV": 0.06, "mean_phonon_energy_meV": null, "huang_rhys_factor": null, "classical_barrier_to_nonradiative_capture_eV": null, "emission_peak_if_radiative_eV": 0.88, "emission_width_at_300_K_eV": 0.13}}, "bader_charges": {"method": "Bader's partition of r²SCAN+rVV10's density in our DFT code, on VASP's structures and spins, in units of e. They are usually much smaller than formal charges.", "by_the_cell's_charge": {"+1": {"guest": 0.97, "atom_that_it_replaces": 1.18, "nearest_neighbours": [{"element": "Se", "count": 6, "mean_charge": -0.54, "in_the_perfect_crystal": -0.59}]}, "0": {"guest": 0.98, "atom_that_it_replaces": 1.18, "nearest_neighbours": [{"element": "Se", "count": 6, "mean_charge": -0.57, "in_the_perfect_crystal": -0.59}]}, "−1": {"guest": 0.96, "atom_that_it_replaces": 1.18, "nearest_neighbours": [{"element": "W", "count": 2, "mean_charge": 1.13, "in_the_perfect_crystal": 1.17}, {"element": "Se", "count": 6, "mean_charge": -0.61, "in_the_perfect_crystal": -0.59}]}, "−2": {"guest": 0.93, "atom_that_it_replaces": 1.18, "nearest_neighbours": [{"element": "W", "count": 2, "mean_charge": 1.1, "in_the_perfect_crystal": 1.17}, {"element": "Se", "count": 6, "mean_charge": -0.63, "in_the_perfect_crystal": -0.59}]}}}, "second_code": {"method": "Our DFT code repeated the stable states in r²SCAN+rVV10 as single points on VASP's structures and spins, with its own PAW files and its own energies of the elements. It then searched each for a lower electronic state, with the spin free and the atoms held. The structures, the band edges, any change in a larger supercell and any hydrogen-like estimate are taken from the first calculation, so those aren't checked.", "levels_above_valence_band": {"(+1/0)": {"VASP_eV": 0.16, "dft_eV": 0.16, "difference_as_percent_of_the_gap": -0.1}, "(0/−1)": {"VASP_eV": 0.56, "dft_eV": 0.57, "difference_as_percent_of_the_gap": 0.6}, "(−1/−2)": {"VASP_eV": 0.94, "dft_eV": 0.95, "difference_as_percent_of_the_gap": 0.8}}, "formation_energy_from_the_elements_in_mid_gap": {"VASP_eV": 5.01, "dft_eV": 5.02, "difference_as_percent": 0.3}, "search_by_charge": {"+1": "It found no state more than 0.05 eV lower.", "0": "It found no state more than 0.05 eV lower.", "−1": "It found no state more than 0.05 eV lower.", "−2": "It found no state more than 0.05 eV lower."}}, "g0w0": {"method": "Our DFT code ran G₀W₀ from r²SCAN, without spin–orbit coupling, on the host's own cell, with a k-mesh of 5×5×2, and on the defect's closed shells, with the supercell's 54 sites and one k-point. A closed shell's quasiparticle gives the level with the atoms held, and our own code corrects that for the cell's size, taking its charge as a point. It also adds the change that treating the layers as dielectric slabs makes to r²SCAN+rVV10's level in that cell. VASP's energy of the relaxation that follows is added where an electron leaves, and subtracted where one arrives. A level that takes several electrons at once is the mean of its steps. These levels weren't converged in the cell's size or checked against measurements, and a d or f level can depend strongly on the functional from which G₀W₀ starts.", "host's_gap_eV": 1.48, "levels": {"(−1/−2)": {"r²SCAN+rVV10's_level_as_percent_of_HSE06's_gap": 62, "G₀W₀'s_level_above_its_valence_band_eV": 1.01, "as_percent_of_its_gap": 68, "steps": [{"from_charge": -2, "to_charge": -1, "G₀W₀'s_level_with_the_atoms_held_eV": 1.14, "r²SCAN+rVV10's_relaxation_energy_eV": 0.06, "change_in_a_larger_supercell_eV": -0.19}]}}}}, "HSE06": {"method": {"name": "HSE06 supercell at one k-point, with the atoms relaxed from where r²SCAN+rVV10 left them after a search in PBEsol, and corrected for its size, with r²SCAN+rVV10's changes of energy in a larger supercell of 114 atoms at four k-points", "program": "Our DFT code, after the semilocal runs in VASP 6.6.1, with our own scripts for the search, the relaxations and the size correction", "known_error": "As it's run here, against 18 measured levels of s and p elements on a site (13 in Si or Ge), this method was 0.08 eV off on average, or 9% of the gap (36% at worst), and mostly too high, where guessing mid-gap is 32% off. That passed our mark. The tests of the method as it's run here weren't blind: the calculation, and our rules for which values count, were refined after results on those cases had been seen, though nothing was fitted to them."}, "values": {"host_band_gap_eV": 1.51, "stable_charges": [1, 0, -1, -2], "transition_levels": [{"charges": "+1/0", "above_valence_band_eV": 0.09, "below_conduction_band_eV": 1.42}, {"charges": "0/-1", "above_valence_band_eV": 0.53, "below_conduction_band_eV": 0.98}, {"charges": "-1/-2", "above_valence_band_eV": 0.91, "below_conduction_band_eV": 0.6}], "capture_of_a_carrier": {"check_of_the_relaxation_energy": {"method": "r²SCAN+rVV10 in VASP, on its own structures, corrected for each cell's size", "in_the_first_supercell_at_one_k_point_eV": 0.06, "in_114_atoms_with_four_k_points_eV": 0.04}, "charge_before": -2, "captures": "hole", "zero_phonon_line_eV": 0.91, "relaxation_energy_eV": 0.06, "mean_phonon_energy_meV": null, "huang_rhys_factor": null, "classical_barrier_to_nonradiative_capture_eV": null, "emission_peak_if_radiative_eV": 0.85, "emission_width_at_300_K_eV": 0.13}}}, "DD-RSH-CAM": {"method": {"name": "DD-RSH-CAM supercell at one k-point, with the atoms relaxed from where r²SCAN+rVV10 left them after a search in PBEsol, and corrected for its size, with r²SCAN+rVV10's changes of energy in a larger supercell of 114 atoms at four k-points", "program": "Our DFT code, after the semilocal runs in VASP 6.6.1, with our own scripts for the search, the relaxations and the size correction", "known_error": "As it's run here, against 16 measured levels of s and p elements on a site (13 in Si or Ge), this method was 0.10 eV off on average, or 10% of the gap (42% at worst), and mostly too high, where guessing mid-gap is 31% off. That passed our mark. It gave no value for 2 more. The tests of the method as it's run here weren't blind: the calculation, and our rules for which values count, were refined after results on those cases had been seen, though nothing was fitted to them."}, "values": {"host_band_gap_eV": 1.51, "stable_charges": [1, 0, -1, -2], "transition_levels": [{"charges": "+1/0", "above_valence_band_eV": 0.12, "below_conduction_band_eV": 1.39}, {"charges": "0/-1", "above_valence_band_eV": 0.55, "below_conduction_band_eV": 0.96}, {"charges": "-1/-2", "above_valence_band_eV": 0.93, "below_conduction_band_eV": 0.57}], "capture_of_a_carrier": {"check_of_the_relaxation_energy": {"method": "r²SCAN+rVV10 in VASP, on its own structures, corrected for each cell's size", "in_the_first_supercell_at_one_k_point_eV": 0.06, "in_114_atoms_with_four_k_points_eV": 0.04}, "charge_before": -2, "captures": "hole", "zero_phonon_line_eV": 0.93, "relaxation_energy_eV": 0.06, "mean_phonon_energy_meV": null, "huang_rhys_factor": null, "classical_barrier_to_nonradiative_capture_eV": null, "emission_peak_if_radiative_eV": 0.88, "emission_width_at_300_K_eV": 0.13}}}}, "agreement": "The functionals r²SCAN+rVV10, HSE06 and DD-RSH-CAM agree that this defect can turn positive (a donor level) or negative (an acceptor level), and that it is stable at a charge of +1, 0, −1 and −2. A level counts here however deep it is, and needn't dope the crystal. Of the levels that can be compared, (+1/0) differs most: r²SCAN+rVV10, HSE06 and DD-RSH-CAM put it 11%, 6% and 8% of the way up their gaps, and differ by 5% of the gap. These results aren't independent: the hybrids start from r²SCAN+rVV10's structures and spins, or from each other's, and try no other charge, and r²SCAN+rVV10 takes HSE06's band edges.", "formation_energy_from_the_elements_in_mid_gap": {"about": "The guest comes from its element at 0 K, and any atom that it replaces returns to its own, so no compound limits their chemical potentials. The Fermi level is in the middle of HSE06's gap, and each method has its own lowest charge there. The elements have r²SCAN's structures and magnetic orders in each method, but for weak moments and moves worth under 0.05 eV, and any change that r²SCAN found in a larger supercell is added in each. Unless it's noted otherwise, the r²SCAN and rev-vdW-DF2 values are VASP's, shifted by our DFT code's difference from it on single points in r²SCAN. The HSE06 value comes from the same code and supercells as its levels, with no dispersion forces. The rev-vdW-DF2 value comes from single points in VASP on r²SCAN's structures and spins, at each charge within 0.5 eV of the lowest in r²SCAN. HSE06's and rev-vdW-DF2's formation energies haven't been checked against measurements. HSE06's value rests on elemental W, and a hybrid is poorly suited to a metal with partly filled d bands.", "r²SCAN+rVV10": {"program": "VASP, shifted towards our DFT code", "charge": -1, "energy_eV": 5.02}, "HSE06": {"program": "our DFT code", "charge": -1, "energy_eV": 5.35, "by_charge_with_fermi_level_at_valence_band_top_eV": {"+1": 5.49, "0": 5.58, "−1": 6.11, "−2": 7.02}}, "rev-vdW-DF2": {"program": "VASP, shifted towards our DFT code", "charge": -1, "energy_eV": 4.93}, "agreement": {"on_the_sign": "they agree", "spread_eV": 0.42, "spread_as_percent_of_the_mean_size": 8}}, "explaining_quantities": {"about": "These are for the first supercell, and the charges that came out stable, except those whose energy is only an estimate. Each functional relaxes from the last one's structure, and stops once it's predicted to gain under 8 meV more (16 in r²SCAN, after its first step), so distances may be a few hundredths of an Å off its own minimum, or still the last one's. One k-point can split bonds that should be equal, by as much as 6% for a soft centre in a narrow gap, and so a splitting of that size doesn't show a real distortion. A guest's move off its site may be false too. Orbitals are Kohn–Sham ones at the supercell's one k-point, which misses the band edges, and count from that functional's own valence-band top with no correction for the cell's charge, so they aren't transition levels. The nearest atoms needn't all be bonded.", "host_band_edges_on_r²SCAN+rVV10's_structure_with_the_mean_potentials_aligned": {"r²SCAN+rVV10": {"valence_band_top_eV": 0.0, "conduction_band_bottom_eV": 1.12}, "HSE06": {"valence_band_top_eV": -0.2, "conduction_band_bottom_eV": 1.3}}, "host_static_permittivity_in_r²SCAN_principal_values": [6.3, 14.6, 14.6], "r²SCAN+rVV10": {"moments_and_shares": "within VASP's atomic spheres", "nearest_atoms_of_the_replaced_atom_Å": {"Se": [2.52, 2.52, 2.53, 2.53, 2.53, 2.53]}, "by_charge": {"+1": {"nearest_atoms_Å": {"Se": [2.7, 2.7, 2.71, 2.71, 2.75, 2.75], "W": [3.34, 3.34]}, "guest_off_its_site_Å": 0.11, "largest_move_of_a_host_atom_Å": 0.25, "the_cell's_moment_μB": 1, "moment_on_the_guest_μB": 0.01, "highest_filled_orbital": {"eV": -0.26, "percent_on_the_guest": 1}, "lowest_empty_orbital": {"eV": 0.07, "percent_on_the_guest": 2}}, "0": {"is_settled": false, "nearest_atoms_Å": {"Se": [2.7, 2.7, 2.7, 2.71, 2.73, 2.73], "W": [3.37]}, "guest_off_its_site_Å": 0.08, "largest_move_of_a_host_atom_Å": 0.23, "the_cell's_moment_μB": 2, "moment_on_the_guest_μB": 0.01, "highest_filled_orbital": {"eV": 0.08, "percent_on_the_guest": 2}, "lowest_empty_orbital": {"eV": 0.44, "percent_on_the_guest": 2}}, "-1": {"nearest_atoms_Å": {"Se": [2.68, 2.69, 2.69, 2.7, 2.76, 2.76], "W": [3.25, 3.26]}, "guest_off_its_site_Å": 0.18, "largest_move_of_a_host_atom_Å": 0.25, "the_cell's_moment_μB": 1, "moment_on_the_guest_μB": 0.01, "highest_filled_orbital": {"eV": 0.5, "percent_on_the_guest": 2}, "lowest_empty_orbital": {"eV": 0.82, "percent_on_the_guest": 4}}, "-2": {"nearest_atoms_Å": {"Se": [2.7, 2.7, 2.7, 2.71, 2.75, 2.75], "W": [3.24, 3.24]}, "guest_off_its_site_Å": 0.23, "largest_move_of_a_host_atom_Å": 0.29, "the_cell's_moment_μB": 0, "highest_filled_orbital": {"eV": 0.83, "percent_on_the_guest": 2}, "lowest_empty_orbital": {"eV": 1.29, "percent_on_the_guest": 14}}}}, "HSE06": {"moments_and_shares": "Hirshfeld's and Voronoi's, in our DFT code", "nearest_atoms_of_the_replaced_atom_Å": {"Se": [2.52, 2.52, 2.52, 2.52, 2.52, 2.52]}, "by_charge": {"+1": {"nearest_atoms_Å": {"Se": [2.7, 2.7, 2.7, 2.7, 2.74, 2.74], "W": [3.35, 3.35]}, "guest_off_its_site_Å": 0.1, "largest_move_of_a_host_atom_Å": 0.25, "the_cell's_moment_μB": 1, "moment_on_the_guest_μB": 0.03, "highest_filled_orbital": {"eV": -0.34, "percent_on_the_guest": 2}, "lowest_empty_orbital": {"eV": 0.38, "percent_on_the_guest": 3}}, "0": {"nearest_atoms_Å": {"Se": [2.69, 2.69, 2.7, 2.7, 2.72, 2.72]}, "guest_off_its_site_Å": 0.08, "largest_move_of_a_host_atom_Å": 0.24, "the_cell's_moment_μB": 2, "moment_on_the_guest_μB": 0.07, "highest_filled_orbital": {"eV": 0.03, "percent_on_the_guest": 3}, "lowest_empty_orbital": {"eV": 0.8, "percent_on_the_guest": 4}}, "-1": {"nearest_atoms_Å": {"Se": [2.68, 2.68, 2.68, 2.68, 2.76, 2.76], "W": [3.24, 3.25]}, "guest_off_its_site_Å": 0.18, "largest_move_of_a_host_atom_Å": 0.25, "the_cell's_moment_μB": 1, "moment_on_the_guest_μB": 0.04, "highest_filled_orbital": {"eV": 0.5, "percent_on_the_guest": 4}, "lowest_empty_orbital": {"eV": 1.22, "percent_on_the_guest": 5}}, "-2": {"nearest_atoms_Å": {"Se": [2.68, 2.69, 2.69, 2.69, 2.74, 2.74], "W": [3.23, 3.23]}, "guest_off_its_site_Å": 0.23, "largest_move_of_a_host_atom_Å": 0.28, "the_cell's_moment_μB": 0, "highest_filled_orbital": {"eV": 0.9, "percent_on_the_guest": 4}, "lowest_empty_orbital": {"eV": 1.74, "percent_on_the_guest": 11}}}}, "DD-RSH-CAM": {"moments_and_shares": "Hirshfeld's and Voronoi's, in our DFT code", "nearest_atoms_of_the_replaced_atom_Å": {"Se": [2.52, 2.52, 2.52, 2.52, 2.52, 2.52]}, "by_charge": {"+1": {"nearest_atoms_Å": {"Se": [2.7, 2.71, 2.71, 2.71, 2.75, 2.75], "W": [3.35, 3.35]}, "guest_off_its_site_Å": 0.1, "largest_move_of_a_host_atom_Å": 0.26, "the_cell's_moment_μB": 1, "moment_on_the_guest_μB": 0.03, "highest_filled_orbital": {"eV": -0.3, "percent_on_the_guest": 3}, "lowest_empty_orbital": {"eV": 0.43, "percent_on_the_guest": 3}}, "0": {"nearest_atoms_Å": {"Se": [2.7, 2.7, 2.7, 2.71, 2.72, 2.72], "W": [3.38]}, "guest_off_its_site_Å": 0.08, "largest_move_of_a_host_atom_Å": 0.24, "the_cell's_moment_μB": 2, "moment_on_the_guest_μB": 0.06, "highest_filled_orbital": {"eV": 0.05, "percent_on_the_guest": 3}, "lowest_empty_orbital": {"eV": 0.83, "percent_on_the_guest": 3}}, "-1": {"nearest_atoms_Å": {"Se": [2.68, 2.69, 2.69, 2.69, 2.76, 2.76], "W": [3.25, 3.25]}, "guest_off_its_site_Å": 0.18, "largest_move_of_a_host_atom_Å": 0.26, "the_cell's_moment_μB": 1, "moment_on_the_guest_μB": 0.03, "highest_filled_orbital": {"eV": 0.51, "percent_on_the_guest": 4}, "lowest_empty_orbital": {"eV": 1.24, "percent_on_the_guest": 4}}, "-2": {"nearest_atoms_Å": {"Se": [2.69, 2.69, 2.7, 2.7, 2.75, 2.75], "W": [3.24, 3.24]}, "guest_off_its_site_Å": 0.22, "largest_move_of_a_host_atom_Å": 0.29, "the_cell's_moment_μB": 0, "highest_filled_orbital": {"eV": 0.87, "percent_on_the_guest": 3}, "lowest_empty_orbital": {"eV": 1.74, "percent_on_the_guest": 12}}}}}, "structure": {"host": {"relaxed_in": "r²SCAN+rVV10", "relaxed_by": "our DFT code", "cell": {"a": 3.3, "c": 13.151}, "sites": [["W", "2c", "1/3", "2/3", 0.25], ["Se", "4f", "1/3", "2/3", 0.6234]], "starting_structure": "a measured one from the Crystallography Open Database"}, "defect_in_r²SCAN+rVV10": {"supercell_vectors_Å": [[9.9, 0.0, 0.0], [4.95, 8.574, 0.0], [0.0, 0.0, 13.151]], "the_16_nearest_atoms_from_the_guest_by_charge_Å": {"+1": [["Se", -0.12, 2.09, 1.71], ["Se", -0.12, 2.09, -1.71], ["Se", 1.75, -1.16, 1.71], ["Se", 1.75, -1.16, -1.71], ["Se", -1.87, -1.09, 1.69], ["Se", -1.87, -1.09, -1.69], ["W", 3.34, -0.11, 0.0], ["W", 1.58, 2.95, 0.0], ["W", -1.8, 2.99, 0.0], ["W", -3.5, -0.09, 0.0], ["W", 1.69, -3.07, 0.0], ["W", -1.82, -3.0, 0.0], ["Se", 3.2, 1.84, 1.63], ["Se", 3.2, 1.84, -1.63], ["Se", -3.36, 1.84, 1.65], ["Se", -3.36, 1.84, -1.65]], "0, not settled": [["Se", -0.08, 2.09, 1.71], ["Se", -0.09, 2.09, -1.71], ["Se", 1.76, -1.13, -1.71], ["Se", 1.76, -1.13, 1.71], ["Se", -1.85, -1.08, 1.68], ["Se", -1.85, -1.08, -1.68], ["W", 1.59, 2.97, 0.0], ["W", 3.38, -0.12, 0.0], ["W", -1.75, 2.95, 0.0], ["W", 1.68, -3.01, 0.0], ["W", -3.49, -0.09, 0.0], ["W", -1.8, -3.0, 0.0], ["Se", 3.2, 1.84, 1.63], ["Se", 3.2, 1.84, -1.63], ["Se", -3.35, 1.86, 1.64], ["Se", -3.35, 1.86, -1.64]], "-1": [["Se", -0.19, 2.04, 1.73], ["Se", -0.19, 2.05, -1.73], ["Se", 1.68, -1.19, -1.74], ["Se", 1.68, -1.19, 1.74], ["Se", -1.92, -1.1, 1.66], ["Se", -1.92, -1.1, -1.66], ["W", 3.25, -0.11, 0.0], ["W", 1.52, 2.88, 0.0], ["W", 1.61, -3.04, 0.0], ["W", -1.84, 2.91, 0.0], ["W", -3.57, -0.11, 0.0], ["W", -1.89, -3.03, 0.0], ["Se", 3.13, 1.82, 1.64], ["Se", 3.13, 1.82, -1.65], ["Se", -0.15, -3.88, -1.64], ["Se", -0.15, -3.88, 1.64]], "-2": [["Se", 1.65, -1.21, -1.75], ["Se", 1.65, -1.22, 1.75], ["Se", -0.23, 2.05, 1.74], ["Se", -0.23, 2.05, -1.74], ["Se", -1.92, -1.1, -1.64], ["Se", -1.92, -1.1, 1.64], ["W", 3.23, -0.17, 0.0], ["W", 1.46, 2.89, 0.0], ["W", 1.54, -3.03, 0.0], ["W", -1.86, 2.87, 0.0], ["W", -1.91, -3.05, 0.0], ["W", -3.62, -0.14, 0.0], ["Se", 3.06, 1.78, 1.64], ["Se", 3.07, 1.78, -1.64], ["Se", -3.49, 1.81, 1.64], ["Se", -3.49, 1.81, -1.64]]}}}, "notes": {"on all the methods": ["Charges from +2 to −4 were calculated, in a supercell of 54 atoms whose images lie 9.9 Å apart. There, at one mean-value k-point, away from Γ, VASP relaxed 62 defect structures with PBEsol, and then, with r²SCAN+rVV10, the best at each charge that the defect held. A relaxation stops, often at its first step in the second functional, once it is predicted to gain under 4 meV more in the first or 8 meV in the second (16 after its first step), and that gain is counted. One that runs out of steps may have up to 50 meV left. The size correction (after Kumagai and Oba) uses a static permittivity of 6.4 to 14.6 by axis. That correction takes the crystal as uniform, and served for the search's comparisons of sites, structures and spins in PBEsol and r²SCAN+rVV10, and for relaxation energies. For the formation energies and levels it was then replaced, in each functional and supercell, by a like correction for a Gaussian charge in a stack of dielectric slabs, one for each layer, with 0.7 Å of vacuum between them and the same overall permittivities. That includes a dipole across the nearest gap between layers, whose size was matched to the far atoms' potentials. None of the tests against measurements used the slabs. Of the structures in PBEsol, 32 began from random distortions, at charges of +2, +1, 0, −1, −2 and −3. Where PBEsol left other forms near the best there, the lowest few were relaxed in r²SCAN+rVV10 too. That stage found no clearly lower state that is counted.", "An electron that might trap itself beside it wasn't sought.", "Only the nearest neighbours are listed, so longer bonds may be left out.", "Every value leaves out spin–orbit coupling, which in r²SCAN+rVV10 narrows the host's gap by 0.08 eV (7%).", "The host was relaxed with its symmetry kept. On a coarser k-mesh that both codes took, VASP's gap with the supercell's PAW files differs from our DFT code's in HSE06 by +0.019 eV (+1.3%), and in DD-RSH-CAM by +0.040 eV (+2.7%).", "DD-RSH-CAM's share of exact exchange comes from the electronic permittivity in r²SCAN, and wasn't made self-consistent. Fitted to the screening in the random-phase approximation on r²SCAN's bands, its inverse range is 1.36 Å⁻¹.", "The search can still miss a lower structure. In 91 settled defects of a random sample, twelve further random starting structures at each charge that they held lowered the least energy at some Fermi level by over 0.1 eV in 11, in r²SCAN's first supercell. The median of those falls was 0.4 eV (17% of the gap), and the largest 1.9 eV. Counting unstable charges too, 27 of 424 states fell by over 0.1 eV. This record's values include no such further random structures.", "To scale any error here, 0.1 eV is 6.7% of this crystal's gap in HSE06. The tests and other runs of ours that the methods' notes cite mostly used earlier builds of the programs."], "on r²SCAN+rVV10": ["Aligned by the mean electrostatic potential, HSE06's valence-band top lies 0.20 eV below r²SCAN+rVV10's, and its conduction-band bottom 0.18 eV above r²SCAN+rVV10's, whose gap is 1.12 eV with the supercell's settings. Unless it is said below, a deep level stays put while those edges move, so its depth changes by that edge's shift.", "With r²SCAN+rVV10, VASP also relaxed the states that are stable or nearly so in a larger supercell, of 114 atoms whose images lie 14.4 Å apart, and corrected them likewise. That changed their energies by +0.23 eV at +2, −0.03 eV at +1, −0.16 eV at 0, −0.32 eV at −1, −0.51 eV at −2 and −0.60 eV at −3. In that cell they and the perfect crystal were last relaxed with four k-points in place of one, which by itself changed their energies by up to 0.05 eV. But at +2 the run with four can't be used, as it didn't finish, moved the far atoms too or brought one of the defect's levels into a band. So the energy there is less sure, and takes that change from the nearest charge that has its own. The results include those changes, while the structures and the relaxation that follows a capture are the first cell's. Any other charge takes the change of the nearest one that was repeated. Counting from the valence-band top, the first cell alone gave (+1/0) at 0.29 eV; (0/−1) at 0.72 eV; (−1/−2) at 1.13 eV. A still larger cell might move (+1/0), (0/−1), (−1/−2) and the formation energy by up to as much again, either way.", "Where one more hole or electron leaves the structure and the other spins much as they were, the number of such carriers that are taken to move with their band edge grows by at most one, and beyond the stable charges it doesn't fall. ", "At a charge of 0, with two unpaired electrons and 76% of the atoms' spin on five W, it has 6 Se at 2.71 Å, where W had 6 Se at 2.53 Å. At a charge of −1, with one unpaired electron and 70% of the atoms' spin on three W, it has 6 Se at 2.68 to 2.76 Å and 2 W at 3.25 Å, where W had 6 Se at 2.53 Å and 2 W at 3.30 Å. At a charge of +1, with one unpaired electron and 60% of the atoms' spin on two W, it has 6 Se at 2.70 to 2.75 Å, where W had 6 Se at 2.53 Å. At a charge of −2, it has 6 Se at 2.70 to 2.75 Å and 2 W at 3.24 Å, where W had 6 Se at 2.53 Å and 2 W at 3.30 Å.", "At a charge of −2 the defect can capture a hole from the valence-band top, which frees 0.94 eV. The atoms then move, by 2.0 amu^½ Å in mass-weighted distance, and give 0.06 eV to phonons, so the emission peaks at 0.88 eV. They relax too little within the cell for the phonons' energy to be told from noise, but by a classical estimate the band is 0.13 eV wide at half its height at 300 K. As it came, that energy is 17 meV, for a Huang–Rhys factor of 3.6, which is only for information. The two states' parabolas cross 3.2 eV up, which is the classical barrier to capture without light. Any error in HSE06's gap passes into these energies. With so little relaxation the barrier can't be told from noise either. In our tests of an earlier version of this method in GaN, emission peaks were 0.15 to 0.9 eV too low, or 4 to 26% of its gap.", "Each layer's mean position in its plane was held, since in a supercell one defect can make whole layers slide, as it couldn't in a large crystal. The spin isn't settled, since in the first supercell, with no unpaired electrons the charge of 0 lies only about 0.05 eV higher than with two. Spin–orbit coupling is left out, and could move a level in the 6p shell of Pb by half an eV or more, though hardly one in its 6s shell.", "At a charge of +2 and −4, where it isn't stable, the last carriers may be the band's own, which only so small a cell holds near the defect. The level (+1/0) lies inside r²SCAN's own valence band, and would leave the gap if it moved with that edge to HSE06's.", "The chemical potentials rest on energies at 0 K in r²SCAN+rVV10, by our DFT code, of the elements, the host and any competing phases, each relaxed within its symmetry and searched for lower magnetic states in small cells. Those phases were picked from lists of known and predicted crystals by earlier calculations and learned potentials' estimates, so one may have been missed. Unmeasured cells that seem to be only the host with a little of the guest weren't counted."], "on HSE06": ["Our DFT code then relaxed the perfect cell and ten of the defect's structures in HSE06, on the same lattice but without dispersion forces. The perfect cell's atoms moved by up to 0.01 Å, which gained 0.03 eV, and the defect's structures were given the same moves beforehand. The valence-band top and the gap of 1.51 eV are HSE06's by our DFT code for the crystal's own cell, whose atoms were relaxed likewise, but on a k-mesh and with its symmetry kept. That widened the gap by 0.01 eV.", "At each structure's end our DFT code searched for a lower electronic state, with the net spin free. The atoms were held in that search, so it can miss a state that is lower only once they have moved. For the states that count it found none more than 0.03 eV lower.", "With r²SCAN+rVV10, VASP also relaxed the states that are stable or nearly so in a larger supercell, of 114 atoms whose images lie 14.4 Å apart, and corrected them likewise. That changed their energies by +0.23 eV at +2, −0.03 eV at +1, −0.16 eV at 0, −0.32 eV at −1, −0.51 eV at −2 and −0.60 eV at −3. In that cell they and the perfect crystal were last relaxed with four k-points in place of one, which by itself changed their energies by up to 0.05 eV. But at +2 the run with four can't be used, as it didn't finish, moved the far atoms too or brought one of the defect's levels into a band. So the energy there is less sure, and takes that change from the nearest charge that has its own. HSE06 wasn't run in that cell, and its energies at those charges are given the same changes. A still larger cell might move a level by up to as much again, either way. Any other charge takes the change of the nearest one that was repeated.", "As the Fermi level rises through the gap, the defect's charge goes from +1 to 0, then −1, then −2. (+1/0) lies 0.09 eV above the valence-band top and 1.42 eV below the conduction-band bottom. (0/−1) lies 0.53 eV above the valence-band top and 0.98 eV below the conduction-band bottom. (−1/−2) lies 0.91 eV above the valence-band top and 0.60 eV below the conduction-band bottom.", "Counting from the valence-band top, the study from r²SCAN+rVV10's energies, in HSE06's gap of 1.50 eV on r²SCAN's structure, has (+1/0) at 0.16 eV; (0/−1) at 0.57 eV; (−1/−2) at 0.94 eV.", "At a charge of 0, with two unpaired electrons and 64% of the atoms' spin on five W, it has 6 Se at 2.70 Å, where W had 6 Se at 2.52 Å. At a charge of +1, with one unpaired electron and 50% of the atoms' spin on two W, it has 6 Se at 2.70 to 2.74 Å, where W had 6 Se at 2.52 Å. At a charge of −1, with one unpaired electron and 63% of the atoms' spin on three W, it has 6 Se at 2.68 to 2.76 Å and 2 W at 3.25 Å, where W had 6 Se at 2.52 Å and 2 W at 3.30 Å. At a charge of −2, it has 6 Se at 2.68 to 2.74 Å and 2 W at 3.23 Å, where W had 6 Se at 2.52 Å and 2 W at 3.30 Å.", "The defect's own relaxation in HSE06 gained 0.01 eV at +2, 0.01 eV at +1, 0.01 eV at 0, 0.01 eV at −1, 0.01 eV at −2, 0.01 eV at −3 and 0.01 eV at −4.", "At a charge of −2 the defect can capture a hole from the valence-band top, which frees 0.91 eV. The atoms then move, by 2.0 amu^½ Å in mass-weighted distance, and give 0.06 eV to phonons, so the emission peaks at 0.85 eV. They relax too little within the cell for the phonons' energy to be told from noise, but by a classical estimate the band is 0.13 eV wide at half its height at 300 K. As it came, that energy is 17 meV, for a Huang–Rhys factor of 3.6, which is only for information. The two states' parabolas cross 2.9 eV up, which is the classical barrier to capture without light. Any error in HSE06's gap passes into these energies. With so little relaxation the barrier can't be told from noise either. This hybrid's light, as it's calculated here, wasn't checked against measurement.", "Each layer's mean position in its plane was held, since in a supercell one defect can make whole layers slide, as it couldn't in a large crystal. Spin–orbit coupling is left out, and could move a level in the 6p shell of Pb by half an eV or more, though hardly one in its 6s shell.", "The level (+1/0) lies so near the valence-band top that the charge +1 may not be stable."], "on DD-RSH-CAM": ["Our DFT code then relaxed the perfect cell and ten of the defect's structures in DD-RSH-CAM, on the same lattice but without dispersion forces. The perfect cell's atoms moved by up to 0.01 Å, which gained 0.02 eV, and the defect's structures were given the same moves beforehand. The valence-band top and the gap of 1.51 eV are DD-RSH-CAM's by our DFT code for the crystal's own cell, whose atoms were relaxed likewise, but on a k-mesh and with its symmetry kept. That widened the gap by 0.01 eV. DD-RSH-CAM's share of exact exchange falls from 100% at short range to 8% at long range, which is the inverse of the crystal's electronic permittivity, and is half way between at 0.4 Å. Where a band edge is made of d levels whose shell isn't full, DD-RSH-CAM's gap can be far too wide: by 1 to 3 eV in the monoxides from MnO to NiO (Liu et al., 2020, J. Phys.: Condens. Matter 32, 015502). In our tests it is 0.7 eV too wide in TiO₂, whose shell is empty, and in LiCoO₂, whose cobalt has no moment, it is 6.5 eV where HSE06 gives 4.2.", "At each structure's end our DFT code searched for a lower electronic state, with the net spin free. The atoms were held in that search, so it can miss a state that is lower only once they have moved. For the states that count it found none more than 0.03 eV lower.", "With r²SCAN+rVV10, VASP also relaxed the states that are stable or nearly so in a larger supercell, of 114 atoms whose images lie 14.4 Å apart, and corrected them likewise. That changed their energies by +0.23 eV at +2, −0.03 eV at +1, −0.16 eV at 0, −0.32 eV at −1, −0.51 eV at −2 and −0.60 eV at −3. In that cell they and the perfect crystal were last relaxed with four k-points in place of one, which by itself changed their energies by up to 0.05 eV. But at +2 the run with four can't be used, as it didn't finish, moved the far atoms too or brought one of the defect's levels into a band. So the energy there is less sure, and takes that change from the nearest charge that has its own. DD-RSH-CAM wasn't run in that cell, and its energies at those charges are given the same changes. A still larger cell might move a level by up to as much again, either way. Any other charge takes the change of the nearest one that was repeated.", "As the Fermi level rises through the gap, the defect's charge goes from +1 to 0, then −1, then −2. (+1/0) lies 0.12 eV above the valence-band top and 1.39 eV below the conduction-band bottom. (0/−1) lies 0.55 eV above the valence-band top and 0.96 eV below the conduction-band bottom. (−1/−2) lies 0.93 eV above the valence-band top and 0.57 eV below the conduction-band bottom.", "Counting from the valence-band top, the study from r²SCAN+rVV10's energies, in HSE06's gap of 1.5 eV, has (+1/0) at 0.16 eV; (0/−1) at 0.57 eV; (−1/−2) at 0.94 eV. That puts (+1/0) 1.35 eV, (0/−1) 0.94 eV and (−1/−2) 0.57 eV below HSE06's conduction-band bottom.", "At a charge of 0, with two unpaired electrons and 64% of the atoms' spin on five W, it has 6 Se at 2.71 Å, where W had 6 Se at 2.52 Å. At a charge of +1, with one unpaired electron and 51% of the atoms' spin on two W, it has 6 Se at 2.70 to 2.75 Å, where W had 6 Se at 2.52 Å. At a charge of −1, with one unpaired electron and 64% of the atoms' spin on three W, it has 6 Se at 2.68 to 2.76 Å and 2 W at 3.25 Å, where W had 6 Se at 2.52 Å and 2 W at 3.30 Å. At a charge of −2, it has 6 Se at 2.69 to 2.75 Å and 2 W at 3.24 Å, where W had 6 Se at 2.52 Å and 2 W at 3.30 Å.", "The defect's own relaxation in DD-RSH-CAM gained 0.01 eV at +2, 0.01 eV at +1, 0.00 eV at 0, 0.00 eV at −1, 0.01 eV at −2, 0.01 eV at −3 and 0.01 eV at −4.", "At a charge of −2 the defect can capture a hole from the valence-band top, which frees 0.93 eV. The atoms then move, by 1.9 amu^½ Å in mass-weighted distance, and give 0.06 eV to phonons, so the emission peaks at 0.88 eV. They relax too little within the cell for the phonons' energy to be told from noise, but by a classical estimate the band is 0.13 eV wide at half its height at 300 K. As it came, that energy is 18 meV, for a Huang–Rhys factor of 3.3, which is only for information. The two states' parabolas cross 3.3 eV up, which is the classical barrier to capture without light. Any error in DD-RSH-CAM's gap passes into these energies. With so little relaxation the barrier can't be told from noise either. This hybrid's light, as it's calculated here, wasn't checked against measurement.", "Each layer's mean position in its plane was held, since in a supercell one defect can make whole layers slide, as it couldn't in a large crystal. Spin–orbit coupling is left out, and could move a level in the 6p shell of Pb by half an eV or more, though hardly one in its 6s shell."]}, "run_times": ["HSE06 single point, with a search for lower states, in our DFT code (54 atoms): 301 s on 8 vCPUs (AMD EPYC).", "HSE06 relaxation, with a search for lower states, in our DFT code, 11 runs (54 atoms): 198 to 3,818 s each on 8 vCPUs (AMD EPYC, Intel Xeon).", "HSE06 band edges of the host in our DFT code (6 atoms): 7 s on 16 vCPUs (AMD EPYC).", "HSE06 relaxation of the host's own cell in our DFT code (6 atoms): 26 s on 8 vCPUs (Intel Xeon).", "HSE06 band edges of the host in our DFT code (6 atoms): 41 s on 8 vCPUs (Intel Xeon).", "DD-RSH-CAM single point, with a search for lower states, in our DFT code (54 atoms): 548 s on 8 vCPUs (AMD EPYC).", "DD-RSH-CAM relaxation, with a search for lower states, in our DFT code, 11 runs (54 atoms): 205 to 2,600 s each on 8 vCPUs (AMD EPYC, Intel Xeon).", "DD-RSH-CAM band edges of the host in our DFT code (6 atoms): 7 s on 16 vCPUs (AMD EPYC).", "DD-RSH-CAM relaxation of the host's own cell in our DFT code (6 atoms): 17 s on 8 vCPUs (Intel Xeon).", "DD-RSH-CAM band edges of the host in our DFT code (6 atoms): 17 s on 8 vCPUs (AMD EPYC).", "HSE06 single point, with a search for lower states, in our DFT code (54 atoms): 22 s on one H100.", "DD-RSH-CAM single point, with a search for lower states, in our DFT code (54 atoms): 29 s on one H100.", "HSE06 single point of a reference in our DFT code, 2 runs (1 atoms): 13 to 14 s each on 8 vCPUs (AMD EPYC, Intel Xeon).", "r²SCAN+rVV10 single point, with a search for lower states, in our DFT code, 5 runs (54 atoms): 104 to 171 s each on 8 vCPUs (AMD EPYC).", "r²SCAN+rVV10 single point of a reference in our DFT code, 2 runs (1 atoms): 3 to 4 s each on 8 vCPUs (AMD EPYC).", "G₀W₀ of the host in our DFT code (6 atoms): 12 s on 16 vCPUs (AMD EPYC).", "G₀W₀ of a doped supercell in our DFT code (54 atoms): 61 s on 16 vCPUs (AMD EPYC)."]}